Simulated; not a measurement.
{"formula": "YSe2Cl2", "space_group": "C2/m", "property": "electric field gradients and quadrupole couplings", "method": {"name": "r²SCAN+rVV10", "program": "dft", "known_error": "In our tests on 74 crystals, 83 quadrupole couplings of various elements lay typically 10% from the measured ones, and within 25% four times in five, though small ones can be far off."}, "notes": ["The gradients are for atoms at rest. Vzz is the tensor's principal value of largest size. A coupling is the size of eQVzz/h, for the isotope's tabulated quadrupole moment Q (Stone, IAEA, INDC(NDS)-0833, 2021). A site's number counts its element's sites in the structure's order."], "caution": "Some of these results are doubtful; see the notes after them.", "structure": {"cell": {"a": 6.908, "b": 13.65, "c": 6.754, "beta": 110.45}, "sites": [["Y", "4g", 0, 0.1704, 0], ["Se", "4i", 0.1087, 0, 0.3003], ["Se", "4i", 0.2912, 0, 0.0793], ["Cl", "8j", 0.2063, 0.2228, 0.7421]], "relaxed_in": "r²SCAN+rVV10", "starting_structure": "a calculated one from the Open Quantum Materials Database"}, "values": {"sites": {"Y": {"Vzz_1e21_V_per_m2": 3.09, "asymmetry": 0.65}, "Se1": {"Vzz_1e21_V_per_m2": -45.2, "asymmetry": 0.74}, "Se2": {"Vzz_1e21_V_per_m2": -45.6, "asymmetry": 0.76}, "Cl": {"Vzz_1e21_V_per_m2": 3.75, "asymmetry": 0.99, "isotope": "35Cl", "quadrupole_coupling_size_MHz": 7.41, "highest_NQR_line_MHz": 4.27}}}, "ground_state": {"method": "r²SCAN+rVV10", "program": "dft", "energy_above_hull_meV_per_atom": 78, "magnetic_order": "none"}, "notes_on_the_results": {"notes": ["By Löwdin's projections, Cl's p orbital along the axis of Vzz holds 1.77 electrons, and the two across it 1.85 each on average. These counts move charge from anions to cations, so they compare only between sites with like neighbours, and to about 0.03 electron. In our tests an imbalance of under 0.2 electron followed the gradient poorly.", "Where the asymmetry is near 1, Vzz's sign and axis say little.", "The remaining notes are on the crystal's structure and ground state.", "At its size, the gap in r²SCAN+rVV10 is typically 20 to 40% too narrow, by our tests, and can be under half the real one."]}, "run_times": {"this_property": ["r²SCAN+rVV10 single point with electric field gradients (10 atoms, 135 k-points): 13 s on 16 vCPUs (Intel Xeon).", "r²SCAN+rVV10 single point (10 atoms, 135 k-points): 24 s on 16 vCPUs (Intel Xeon).", "Together these used 9.9 vCPU-minutes."]}}